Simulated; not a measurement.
{"formula": "Ba2CuHgO4", "space_group": "P4/mmm", "property": "phonon spectrum", "method": {"name": "harmonic phonons by finite displacements in r²SCAN", "program": "The DFT code for the forces and phonopy 4.13 for the interpolation, with our own scripts for the force constants and sums", "known_error": "In our tests of r²SCAN on magnetic insulators, mostly with a U, the highest optical frequency at Γ, without any longitudinal shift, was typically 1% from the measured one and at worst 35% (17 crystals), and the entropy, which lacks the spins' part, up to 22% too low (4)."}, "notes": ["The force constants are from frozen waves at 6 distinct wavevectors, on a superlattice that is at least 7 Å across.", "The LO–TO splitting is from Born charges and ε∞ found by perturbation theory with PBEsol+U, on the crystal as relaxed in PBEsol+U, with a U of 7 eV on Cu, so the longitudinal modes and the highest frequency are less sure than the rest.", "The optical frequencies at Γ are without the shift of the longitudinal modes.", "On a superlattice under 10 Å across the displacements may be off by 5% or more, since it has few of the long waves on which they rest.", "The sums over the modes are given whether or not the crystal survives to each temperature, and leave out anharmonicity, thermal expansion and the spins' part.", "An instability between the calculated wavevectors could be missed, as could a weak one to a uniform strain.", "The Debye temperature is that of a Debye spectrum with the same mean frequency, and can lie far from the usual one, which rests on the sound waves.", "The dispersion's lines are in the reciprocal axes of the conventional cell, and run from Γ up to the wave that doubles the primitive cell. A point with * is interpolated, which is least sure for the lowest branches, and can make a real mode imaginary. At ζ = 0 the longitudinal modes have their shift for that direction. On a superlattice under 10 Å across, a low mode with * can be off by half or more, as one was in our test of HfVGe.", "The values leave out spin–orbit coupling.", "The remaining notes are on the crystal's structure and ground state.", "r²SCAN can choose the wrong magnetic order, or give one to a crystal that really has none."], "caution": "The crystal's structure or ground state is in some doubt; see the notes after the results.", "structure": {"cell": {"a": 3.888, "c": 9.632}, "sites": [["Ba", "2g", 0, 0, 0.196], ["Cu", "1c", 0.5, 0.5, 0], ["Hg", "1d", 0.5, 0.5, 0.5], ["O", "2f", 0, 0.5, 0], ["O", "2h", 0.5, 0.5, 0.2948]], "relaxed_in": "r²SCAN", "starting_structure": "a calculated one from the Materials Project"}, "values": {"has_imaginary_modes": false, "highest_frequency_cm-1": 662, "optical_frequencies_at_gamma_cm-1": [59, 59, 72, 72, 84, 145, 145, 145, 145, 151, 162, 223, 223, 234, 332, 332, 357, 547, 547, 583, 620], "highest_longitudinal_frequency_at_gamma_cm-1": 662, "frequencies_at_zone_boundary_cm-1": {"Z": [17, 17, 41, 41, 61, 67, 83, 83, 140, 140, 149, 149, 154, 166, 223, 223, 234, 332, 332, 419, 547, 547, 583, 661], "X": [49, 56, 56, 78, 79, 84, 98, 119, 147, 149, 166, 177, 186, 226, 262, 270, 273, 312, 315, 388, 503, 528, 572, 594], "R": [49, 50, 62, 78, 79, 86, 100, 117, 140, 145, 170, 188, 220, 225, 226, 264, 270, 315, 325, 386, 501, 528, 571, 598], "M": [51, 51, 59, 96, 118, 119, 119, 120, 120, 158, 179, 183, 183, 230, 230, 248, 248, 291, 291, 404, 438, 552, 579, 597], "A": [51, 51, 60, 97, 117, 118, 118, 120, 120, 158, 179, 184, 184, 227, 227, 250, 250, 291, 291, 404, 438, 555, 569, 605]}, "dispersion_cm-1": {"(ζ, 0, 0)": {"ζ = 0": [0, 0, 0, 59, 64, 72, 72, 84, 145, 145, 145, 151, 154, 162, 223, 234, 249, 332, 357, 365, 547, 582, 583, 620], "ζ = 1/8*": [19, 26, 41, 62, 72, 73, 78, 90, 146, 149, 150, 154, 157, 169, 224, 238, 253, 330, 351, 368, 545, 566, 588, 615], "ζ = 1/4*": [40, 41, 52, 70, 70, 75, 102, 112, 141, 146, 156, 164, 166, 204, 224, 251, 262, 324, 335, 375, 538, 546, 580, 605], "ζ = 3/8*": [47, 53, 55, 75, 76, 78, 104, 122, 142, 147, 163, 174, 180, 226, 244, 264, 269, 318, 319, 383, 519, 531, 573, 597], "ζ = 1/2": [49, 56, 56, 78, 79, 84, 98, 119, 147, 149, 166, 177, 186, 226, 262, 270, 273, 312, 315, 388, 503, 528, 572, 594]}, "(ζ, ζ, 0)": {"ζ = 0": [0, 0, 0, 59, 64, 72, 72, 84, 145, 145, 145, 151, 154, 162, 223, 234, 249, 332, 357, 365, 547, 582, 583, 620], "ζ = 1/8*": [28, 38, 46, 68, 69, 82, 89, 91, 148, 150, 150, 162, 163, 175, 230, 240, 253, 317, 343, 378, 527, 565, 593, 612], "ζ = 1/4*": [50, 52, 53, 73, 96, 100, 100, 118, 128, 161, 169, 181, 200, 226, 240, 241, 256, 279, 304, 407, 479, 557, 586, 600], "ζ = 3/8*": [51, 52, 58, 87, 113, 113, 114, 119, 123, 172, 184, 188, 189, 232, 249, 252, 254, 273, 273, 428, 430, 554, 580, 597], "ζ = 1/2": [51, 51, 59, 96, 118, 119, 119, 120, 120, 158, 179, 183, 183, 230, 230, 248, 248, 291, 291, 404, 438, 552, 579, 597]}, "(0, 0, ζ)": {"ζ = 0": [0, 0, 0, 59, 59, 72, 72, 95, 145, 145, 145, 145, 156, 162, 223, 223, 234, 332, 332, 422, 547, 547, 583, 662], "ζ = 1/8*": [5, 5, 17, 55, 55, 74, 74, 92, 144, 144, 147, 147, 155, 163, 223, 223, 234, 332, 332, 421, 547, 547, 583, 661], "ζ = 1/4*": [11, 11, 34, 49, 49, 79, 79, 86, 142, 142, 148, 148, 155, 164, 223, 223, 234, 332, 332, 420, 547, 547, 583, 661], "ζ = 3/8*": [15, 15, 43, 43, 49, 76, 82, 82, 141, 141, 149, 149, 154, 166, 223, 223, 234, 332, 332, 419, 547, 547, 583, 661], "ζ = 1/2": [17, 17, 41, 41, 61, 67, 83, 83, 140, 140, 149, 149, 154, 166, 223, 223, 234, 332, 332, 419, 547, 547, 583, 661]}}, "density_of_states": {"bin_width_cm-1": 40, "percent_of_modes": [1, 17, 15, 9, 11, 9, 10, 4, 2, 2, 3, 1, 1, 5, 6, 3, 0]}, "mean_frequency_cm-1": 235, "mean_frequency_by_element_cm-1": {"Ba": 109, "Cu": 220, "Hg": 83, "O": 340}, "debye_temperature_of_the_mean_frequency_K": 451, "widest_gap_cm-1": 0, "zero_point_energy_meV_per_atom": 43.7, "vibrational_free_energy_meV_per_atom": {"50 K": 43, "100 K": 39, "200 K": 22, "298 K": -6, "600 K": -129, "1000 K": -350}, "vibrational_entropy_J_per_K_mol_atoms": {"50 K": 4.1, "100 K": 11.0, "200 K": 22.3, "298 K": 30.5, "600 K": 46.6, "1000 K": 59.0}, "isochoric_heat_capacity_J_per_K_mol_atoms": {"50 K": 6.9, "100 K": 13.2, "200 K": 19.2, "298 K": 21.7, "600 K": 24.0, "1000 K": 24.6}, "isochoric_specific_heat_at_298_K_J_per_g_K": 0.288, "mean_on_site_force_constant_N_per_m": {"Ba": 108, "Cu": 218, "Hg": 241, "O": 133}, "rms_displacement_along_one_axis_at_298_K_Å": {"Ba": 0.084, "Cu": 0.076, "Hg": 0.114, "O": 0.11}, "rms_displacement_along_one_axis_at_0_K_Å": {"Ba": 0.036, "Cu": 0.039, "Hg": 0.039, "O": 0.064}, "rms_displacement_by_axis_at_298_K_Å": {"Ba": {"c": 0.085, "perpendicular to c": 0.084}, "Cu": {"c": 0.094, "perpendicular to c": 0.065}, "Hg": {"c": 0.101, "perpendicular to c": 0.12}, "O": {"c": 0.11, "perpendicular to c": 0.11}}}, "ground_state": {"method": "r²SCAN", "program": "dft", "energy_above_hull_meV_per_atom": 0, "magnetic_order": "antiferromagnetic"}, "notes_on_the_results": {"notes": ["The zone's boundary is listed only where a wave doubles the cell. The softest mode there has 68% of its kinetic energy on Ba, 16% on O and 16% on Cu, and moves the atoms mostly perpendicular to c.", "The spectrum has no gap wider than 6 cm⁻¹.", "The forces are those of its calculated antiferromagnetic order at 0 K.", "The remaining notes are on the crystal's structure and ground state.", "Without a U, the gap in r²SCAN of a compound with moments on an open d shell can be several times too narrow."]}, "run_times": {"this_property": ["r²SCAN single point, 31 runs (spin-polarised): from 14 s (16 atoms, 256 k-points) to 2.6 min (32 atoms, 128 k-points) on 16 vCPUs (AMD EPYC), summing to 36 min.", "PBEsol+U single point, 6 runs (16 atoms, spin-polarised): from 8 s (25 k-points, light settings) to 21 s (200 k-points) on 4 vCPUs (AMD EPYC), summing to 76 s.", "PBEsol+U search for the lowest filling of the orbitals, 2 runs (16 atoms, 9 k-points, spin-polarised, light settings): 5 to 6 s each on 4 vCPUs (AMD EPYC).", "PBEsol+U relaxation (16 atoms, 64 k-points, spin-polarised, 6 steps): 11 s on 16 vCPUs (AMD EPYC).", "PBEsol+U single point with band energies, 2 runs (16 atoms, 147 k-points, spin-polarised): 11 s (bands at 28 k-points) and 17 s (bands at 60 k-points) on 16 vCPUs (AMD EPYC).", "PBEsol+U single point with band energies (16 atoms, 147 k-points, bands at 10 k-points, spin-polarised): 21 s on 4 vCPUs (AMD EPYC).", "PBEsol+U DFPT permittivity and Born charges with their ground state (16 atoms, 72 k-points, further k-points of its own for the field's response, spin-polarised): 56 s on 16 vCPUs (AMD EPYC).", "phonopy, phonon spectrum and thermal properties from given force constants (8 atoms): 1 s on 4 vCPUs (AMD EPYC).", "phonopy, phonon density of states from given force constants (8 atoms): 2 s on 4 vCPUs (AMD EPYC).", "phonopy, phonon dispersion from given force constants (8 atoms): 1 s on 4 vCPUs (AMD EPYC).", "Together these used 10 vCPU-hours."]}}